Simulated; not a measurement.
{"formula": "Hg2Cd2ZnSe5", "space_group": "I-4m2", "property": "electric field gradients and quadrupole couplings", "method": {"name": "r²SCAN+rVV10", "program": "dft", "known_error": "These runs use's own PAW data, which differ from the ground state's."}, "notes": ["The gradients are for atoms at rest. Vzz is the tensor's principal value of largest size. A coupling is the size of eQVzz/h, for the isotope's tabulated quadrupole moment Q (Stone, IAEA, INDC(NDS)-0833, 2021). A site's number counts its element's sites in the structure's order.", "Spin–orbit coupling is left out, which can move the gradients at and beside Hg. In our tests it moved some heavy elements' by next to nothing, and Bi's in Bi₂Se₃ by over half.", "We haven't compared a gradient at Hg with measurement, so the known error doesn't cover it.", "The remaining notes are on the crystal's structure and ground state.", "The ground state's two gaps alone don't show whether spin–orbit coupling has inverted the bands."], "caution": "The crystal's structure or ground state is in some doubt; see the notes after the results.", "structure": {"cell": {"a": 4.239, "c": 30.438}, "sites": [["Hg", "4e", 0, 0, 0.1977], ["Cd", "4e", 0, 0, 0.406], ["Zn", "2a", 0, 0, 0], ["Se", "2c", 0, 0.5, 0.25], ["Se", "4f", 0, 0.5, 0.0424], ["Se", "4f", 0, 0.5, 0.6452]], "relaxed_in": "r²SCAN+rVV10", "starting_structure": "a calculated one, made by putting other elements into a structure from the Materials Project or the Crystallography Open Database and relaxing it with the learned potential PET-OMat"}, "values": {"sites": {"Hg": {"Vzz_1e21_V_per_m2": -4.22, "asymmetry": 0.02, "Vzz_axis": "along c", "isotope": "201Hg", "quadrupole_coupling_size_MHz": 39.5, "highest_NQR_line_MHz": 19.7}, "Cd": {"Vzz_1e21_V_per_m2": -1.32, "asymmetry": 0.5}, "Zn": {"Vzz_1e21_V_per_m2": 2.53, "asymmetry": 0.0, "isotope": "67Zn", "quadrupole_coupling_size_MHz": 7.47, "highest_NQR_line_MHz": 2.24}, "Se1": {"Vzz_1e21_V_per_m2": 2.48, "asymmetry": 0.0}, "Se2": {"Vzz_1e21_V_per_m2": 3.95, "asymmetry": 0.22}, "Se3": {"Vzz_1e21_V_per_m2": -6.76, "asymmetry": 0.3}}}, "ground_state": {"method": "r²SCAN+rVV10", "program": "dft", "energy_above_hull_meV_per_atom": 23, "magnetic_order": "none"}, "notes_on_the_results": {"notes": ["The remaining notes are on the crystal's structure and ground state.", "In r²SCAN+rVV10, a gap as narrow as this crystal's is often half the real one, or less."]}, "run_times": {"this_property": ["r²SCAN+rVV10 single point with electric field gradients (10 atoms, 243 k-points): 59 s on 4 vCPUs (Intel Xeon)."]}}